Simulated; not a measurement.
{"formula": "Fr5AgPoO2", "space_group": "P4/mmm", "property": "electric field gradients and quadrupole couplings", "method": {"name": "r²SCAN+rVV10", "program": "dft", "known_error": "In our tests on 74 crystals, 83 quadrupole couplings of various elements lay typically 10% from the measured ones, and within 25% four times in five, though small ones can be far off."}, "notes": ["The gradients are for atoms at rest. Vzz is the tensor's principal value of largest size. A coupling is the size of eQVzz/h, for the isotope's tabulated quadrupole moment Q (Stone, IAEA, INDC(NDS)-0833, 2021). A site's number counts its element's sites in the structure's order.", "Spin–orbit coupling is left out, which can move the gradients at and beside Po. In our tests it moved some heavy elements' by next to nothing, and Bi's in Bi₂Se₃ by over half.", "We haven't compared a gradient at Fr1, Fr2 and Po with measurement, so the known error doesn't cover it.", "The remaining notes are on the crystal's structure and ground state.", "Nearly all the compounds of Fr and Po from which the hull is built are copies of like elements' compounds, so a missing competing phase is likelier than usual.", "r²SCAN+rVV10 puts Cu's and Ag's filled d levels too high, so such a compound's gap is typically 0.6 to 1.1 eV too narrow, and can close."], "values": {"sites": {"Fr1": {"Vzz_1e21_V_per_m2": -37.7, "asymmetry": 0.0}, "Fr2": {"Vzz_1e21_V_per_m2": -49.3, "asymmetry": 0.04}, "Ag": {"Vzz_1e21_V_per_m2": -27.5, "asymmetry": 0.0}, "Po": {"Vzz_1e21_V_per_m2": 2.21, "asymmetry": 0.0}, "O": {"Vzz_1e21_V_per_m2": 8.93, "asymmetry": 0.0, "Vzz_axis": "along c (towards a neighbouring Ag)", "isotope": "17O", "quadrupole_coupling_size_MHz": 5.53, "highest_NQR_line_MHz": 1.66}}}, "structure": {"cell": {"a": 6.071, "c": 9.973}, "sites": [["Fr", "1a", 0, 0, 0], ["Fr", "4i", 0, 0.5, 0.2727], ["Ag", "1b", 0, 0, 0.5], ["Po", "1c", 0.5, 0.5, 0], ["O", "2g", 0, 0, 0.2985]], "relaxed_in": "r²SCAN+rVV10", "starting_structure": "a guess, made by putting other elements into another crystal's structure, with its cell estimated from like compounds, by learned potentials and a fit to DFT's volumes"}, "ground_state": {"method": "r²SCAN+rVV10", "program": "dft", "energy_above_hull_meV_per_atom": 12, "magnetic_order": "none"}, "notes_on_the_results": {"notes": ["By Löwdin's projections, O's p orbital along the axis of Vzz holds 1.61 electrons, and the two across it 1.85 each on average. These counts move charge from anions to cations, so they compare only between sites with like neighbours, and to about 0.03 electron. In our tests such counts followed large changes of a gradient, but not always those of about 10%."]}, "run_times": {"this_property": ["r²SCAN+rVV10 single point with electric field gradients (9 atoms, 100 k-points): 26 s on 4 vCPUs (Intel Xeon).", "r²SCAN+rVV10 single point (9 atoms, 100 k-points): 29 s on 4 vCPUs (Intel Xeon).", "Together these used 3.7 vCPU-minutes."]}}